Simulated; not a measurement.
{"formula": "Y2Pd3AgAl4", "space_group": "P-4m2", "property": "orbital make-up of the electronic states", "method": {"name": "r²SCAN, with Löwdin's projections of the states", "program": "our DFT code", "known_error": "In our tests on 61 crystals, our DFT code and VASP agreed within 0.05 eV on a centre and 1 point on a share nine times in ten, but another choice of orbitals often changes a share by 10 to 60% of itself, and typically moves a centre by 0.1 eV, or by 0.3 for an early metal's d and 0.7 for a metal's p."}, "notes": ["Our DFT code projects the states on free atoms' orbitals, made orthogonal by Löwdin's method, and our own script averages over energy, so counts and shares are approximate.", "A shell's centre is the mean energy of the middle 80% of its filled states, over all its element's atoms, and its marks are the means around their 10% and 90% points. Its count includes its share of the bonds, so a formally empty shell has one too.", "Energies are from the Fermi level, and states are counted down to −12 eV, or −17 for Y 4d and Al 3p. A shell may have gaps between its marks, so its centre is a mean and needn't be a level. Weight in a distant band can pull a mark far out, and the centre too.", "Densities of states are of both spins, and are converged to about 5%, except beside narrow peaks and in dips. Those at the Fermi level are averaged over about 0.1 eV, so beside a steep edge they take in its tail.", "The rest of the states lies in shells that aren't named, such as most elements' outer s, or in no orbital, as between the atoms. Most metals' empty p shells aren't projected on, so their neighbours' counts and shares take in part of that weight.", "The d shell of Y is wide enough to take in part of the neighbours' states, so its weight in the filled states and at the Fermi level can be too high."], "values": {"filled_shells": {"Y 4d": {"electrons_per_atom": 1.9, "centre_eV": -2.12, "lower_mark_eV": -5.8, "upper_mark_eV": -0.2}, "Pd 4d": {"electrons_per_atom": 9.3, "centre_eV": -3.7, "lower_mark_eV": -5.0, "upper_mark_eV": -2.4}, "Ag 4d": {"electrons_per_atom": 9.7, "centre_eV": -5.7, "lower_mark_eV": -6.5, "upper_mark_eV": -4.2}, "Al 3p": {"electrons_per_atom": 2.3, "centre_eV": -2.8, "lower_mark_eV": -6.2, "upper_mark_eV": -0.3}}, "states_at_the_fermi_level_per_eV_per_atom": 0.64, "mean_states_per_eV_per_atom_in_ranges_from_the_fermi_level": {"−1.5 to 0 eV": 0.51, "−0.3 to 0 eV": 0.69, "0 to 0.3 eV": 0.54, "0 to 1.5 eV": 0.42}, "shares_at_the_fermi_level_percent": {"Al 3p": 42, "Y 4d": 34, "Pd 4d": 11, "Ag 4d": 1, "the rest": 11}, "states_at_the_fermi_level_per_eV_per_atom_of_its_element": {"Y 4d": 1.09, "Pd 4d": 0.24, "Ag 4d": 0.087, "Al 3p": 0.66}}, "structure": {"cell": {"a": 4.221, "c": 10.513}, "sites": [["Y", "2g", 0, 0.5, 0.2569], ["Pd", "1a", 0, 0, 0], ["Pd", "2g", 0, 0.5, 0.632], ["Ag", "1b", 0.5, 0.5, 0], ["Al", "1c", 0.5, 0.5, 0.5], ["Al", "1d", 0, 0, 0.5], ["Al", "2g", 0, 0.5, 0.8643]], "relaxed_in": "r²SCAN", "starting_structure": "a calculated one from the Alexandria database"}, "ground_state": {"method": "r²SCAN", "program": "our DFT code", "energy_above_hull_meV_per_atom": 65, "magnetic_order": "none"}, "notes_on_the_results": {"notes": ["Within 1.5 eV of the Fermi level the density of states, per eV and atom and averaged over about 0.1 eV, is highest (0.71) at −0.10 eV. It stays above half of that from −1.38 to +0.93 eV. Within 1.5 eV of the Fermi level it is lowest (0.31) at +1.05 eV."]}, "run_times": {"this_property": ["Our DFT code, r²SCAN single point with density of states (10 atoms, 324 k-points, 1,792-point k-mesh for the density of states): 25 s on 16 vCPUs (AMD EPYC)."]}}